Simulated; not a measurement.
{"material": "amorphous SiO₂/largely crystalline HfO₂ with an oxide layer of 50% La and 50% Pr", "family": "dipole layers between amorphous silica and largely crystalline hafnia", "design": {"dopant": "Pr", "codopant": "La", "share": 50}, "added_cations_1e14_per_cm2": {"La": 3.63, "Pr": 3.63}, "method": "Learned potentials made this structure. NEP89 quenched the two films, and PET-MAD relaxed them, and then, with every mass set to 25 u, melted the middle of the stack at 5000 K, held it at 3200 K for 4.5 ps, cooled it to 1400 K in 9 ps and then to 100 K, and relaxed it. r²SCAN in our DFT code at 500 eV (PAW, Γ point, dipole correction) then relaxed it for up to 12 steps, towards 0.12 eV/Å. Atoms tagged 0 stayed where the potentials put them, and those tagged 2 moved as one body. The undoped stacks' and crystalline oxides' values were calculated beforehand in our DFT code, with the same PAW files. A threshold shift is the vacuum step of a blank, which is the same stack with a layer of HfO₂, less this stack's. The learned potential is poor for open 4f shells, so it melted La in place of Pr, and only the DFT relaxation tells the two apart. There Pr is trivalent, with its 4f electrons held in the core, so their levels are left out of the gap.", "check_against_measurements": "This method missed its check: for six elements, differences between mean shifts were 0.32 V off, where 0.25 was allowed and predicting no change gives 0.44. That supports a large change's direction, and not its size. The other quantities are unchecked. No measured shift was compared for Pr.", "limits": "There is no silicon channel, gate metal or fixed charge, and the layer was put at the interface by hand. The potentials have no explicit long-range electrostatics. PET-MAD's energies favour large dipoles more than r²SCAN's do, so it probably exaggerates differences between layers. The slab's free faces can set its gap. The melt's height is fixed by an assumed volume for each oxide, which the added thickness mostly repeats.", "note": "This is one small glass. Its step scatters from glass to glass by 0.6 to 1.2 V, depending on the layer, so only the mean of many is a prediction. A state's shares are as our DFT code divides it among the atoms, and another division would give other shares.", "caution": "Some of these results are doubtful; see the notes after them.", "zero_of_the_shifts": "The blank only adds HfO₂ to HfO₂, which should shift nothing, yet its vacuum step lies 0.26 ± 0.05 V from that of the stack with no layer, for an unknown cause. So the zero of these shifts is unsure by about that much, and those from the blank were mostly more negative than the measured ones.", "threshold_shift_of_all_cells_V": {"mean": -0.665, "standard_error": 0.074, "cells": 126, "mean_from_the_stack_with_no_layer": -0.4}, "r2SCAN": {"vacuum_step_hafnia_less_silica_eV": -2.261, "slab_gap_eV": 3.648, "highest_filled_state_shares": {"Si": 0.03, "O": 0.93, "Hf": 0.0, "La": 0.03, "Pr": 0.01}, "lowest_empty_state_shares": {"Si": 0.0, "O": 0.48, "Hf": 0.48, "La": 0.01, "Pr": 0.02}, "threshold_shift_V": 0.721, "largest_force_left_eV_per_angstrom": 0.072, "dopants": {"La": {"effective_coordination_number": 4.87, "oxygen_bond_angstrom": 2.39, "share_of_its_oxygens_on_Si": 0.58, "share_of_its_oxygens_on_Hf": 0.58}, "Pr": {"effective_coordination_number": 5.23, "oxygen_bond_angstrom": 2.41, "share_of_its_oxygens_on_Si": 0.65, "share_of_its_oxygens_on_Hf": 0.45}}, "Si_O_Si_bridges": 38, "oxygens_on_one_Si": 20, "O_O_bonds": 0}, "structure_from_the_learned_potentials": {"cell_angstrom": [10.5, 10.5, 30.0], "elements": "Si O Si O O O O Si Si Si O Si Si O O O O O Si O O O Si Si O O Si O O Si Si O Si O O O O O Si O O Si O O O O O Si Si O O O O Si Si O O O O O O Si Si O O O O Si O Si O O O Hf Hf O Hf Hf O Hf Hf O O O O O O O O O Hf Hf Hf O O O O O O O Hf Hf Hf Hf O O O O Hf O O O Hf O O Hf O O O O O Hf O O O O O Hf O O O O Hf O Hf Hf Hf Hf O O O O O Hf La O O O O O Pr O Pr Pr O O O La La O La Pr O O", "tags": "11111001000011011001110101010110000100111000010100101100000111001011101122211121121121111122211112121112121211111212221211212212111211111211122111111111111111111111", "positions_angstrom": [[6.352, 6.751, 9.773], [8.033, 8.254, 16.274], [0.47, 3.752, 10.526], [6.197, 0.013, 12.037], [8.454, 9.289, 12.258], [4.228, 0.771, 6.085], [3.615, 0.023, 8.439], [0.56, 6.723, 10.12], [8.544, 1.323, 6.2], [1.654, 8.799, 6.705], [7.317, 7.693, 6.182], [6.32, 3.353, 6.237], [4.816, 2.735, 14.882], [7.252, 3.427, 9.818], [10.498, 6.438, 8.626], [6.501, 5.598, 10.985], [0.109, 5.332, 10.904], [3.289, 8.769, 6.536], [4.272, 9.977, 7.054], [6.812, 8.165, 10.497], [0.326, 9.07, 13.385], [5.81, 2.14, 16.022], [1.027, 1.058, 5.916], [6.382, 2.151, 9.211], [3.034, 5.487, 8.102], [7.16, 0.764, 9.614], [7.544, 6.204, 6.824], [10.409, 7.855, 11.076], [8.376, 9.32, 8.065], [6.27, 1.454, 12.777], [7.043, 4.04, 11.27], [3.107, 3.1, 7.211], [0.102, 6.146, 7.046], [7.594, 2.522, 5.652], [7.888, 10.376, 5.785], [8.785, 0.322, 15.53], [9.104, 5.886, 6.517], [1.35, 9.315, 8.246], [9.709, 8.244, 12.519], [9.7, 10.369, 9.959], [2.165, 6.907, 10.117], [2.081, 4.222, 7.746], [1.308, 1.248, 7.522], [0.946, 4.78, 6.739], [2.177, 1.953, 5.138], [1.249, 3.333, 11.929], [8.712, 1.345, 7.845], [6.867, 8.995, 11.924], [7.343, 9.203, 6.785], [6.665, 4.953, 6.244], [7.95, 4.367, 12.57], [1.139, 9.95, 5.658], [6.109, 8.115, 13.049], [3.443, 5.984, 9.614], [8.544, 0.18, 8.969], [5.803, 9.532, 7.177], [6.145, 2.661, 7.715], [0.892, 7.412, 6.396], [7.179, 6.339, 8.403], [9.742, 2.769, 10.512], [1.438, 3.733, 9.202], [8.797, 1.744, 14.783], [2.012, 0.276, 8.633], [4.918, 3.121, 5.4], [3.711, 4.817, 10.663], [10.025, 1.533, 5.556], [1.883, 0.861, 10.126], [5.256, 5.893, 17.218], [4.913, 1.949, 9.762], [3.613, 2.255, 5.911], [4.778, 6.913, 9.442], [9.056, 6.952, 13.23], [2.081, 9.655, 23.013], [9.087, 7.984, 24.144], [0.348, 5.547, 22.535], [0.312, 6.248, 20.596], [9.094, 2.681, 21.929], [3.372, 8.181, 17.089], [9.096, 4.558, 23.041], [5.436, 7.64, 20.301], [1.962, 1.287, 17.53], [7.338, 6.739, 24.271], [7.339, 6.758, 20.463], [7.401, 1.143, 21.724], [5.585, 1.592, 23.718], [8.72, 9.641, 19.86], [5.935, 9.578, 20.342], [3.571, 8.812, 20.164], [3.849, 6.263, 20.616], [5.631, 1.927, 20.008], [3.828, 0.256, 23.55], [7.329, 0.256, 23.562], [5.584, 7.992, 24.137], [0.588, 8.839, 20.379], [3.822, 3.593, 21.516], [7.538, 1.765, 18.043], [2.134, 7.007, 18.298], [3.839, 9.178, 24.854], [3.728, 1.967, 18.21], [9.088, 1.588, 23.734], [0.096, 0.239, 19.924], [5.597, 2.54, 17.985], [4.052, 0.251, 19.646], [3.848, 5.551, 22.534], [5.668, 0.163, 18.177], [2.086, 1.592, 23.716], [3.309, 2.652, 15.481], [2.076, 7.085, 22.337], [8.517, 6.312, 17.03], [3.812, 1.022, 21.662], [9.218, 1.899, 19.893], [0.06, 0.456, 17.907], [2.094, 2.638, 21.969], [5.598, 4.564, 23.031], [3.9, 6.146, 16.36], [0.326, 0.254, 23.561], [5.578, 7.084, 22.331], [3.837, 6.737, 24.274], [8.828, 4.606, 18.121], [0.333, 9.174, 24.862], [10.121, 2.051, 13.874], [7.253, 0.524, 19.732], [7.327, 9.177, 24.862], [1.56, 0.595, 15.588], [2.097, 4.562, 23.032], [0.338, 6.733, 24.28], [7.348, 3.706, 21.464], [7.352, 5.548, 22.533], [0.374, 3.614, 21.5], [2.303, 1.075, 12.993], [0.853, 3.017, 17.361], [5.586, 9.657, 23.002], [1.623, 2.267, 14.387], [1.894, 8.141, 15.755], [9.307, 2.777, 17.836], [9.255, 7.645, 20.26], [5.597, 2.688, 21.956], [2.083, 7.987, 24.142], [1.957, 1.092, 19.723], [9.525, 7.414, 18.316], [0.319, 1.119, 21.769], [9.09, 7.081, 22.336], [9.081, 9.651, 23.016], [2.074, 7.412, 20.253], [6.512, 10.022, 16.111], [4.933, 1.496, 13.731], [6.595, 5.928, 16.265], [9.966, 6.022, 15.78], [2.936, 9.964, 17.905], [5.238, 7.258, 18.198], [10.202, 9.102, 16.189], [5.209, 4.144, 14.249], [0.044, 0.879, 11.635], [2.741, 9.541, 14.05], [6.076, 2.828, 11.923], [7.584, 1.586, 13.69], [5.296, 4.504, 18.026], [3.453, 2.604, 11.141], [1.58, 5.247, 16.668], [1.378, 4.267, 14.611], [10.075, 4.867, 13.395], [6.512, 6.0, 13.788], [4.442, 9.089, 15.587], [8.785, 2.957, 15.84]]}, "structure_after_r2SCAN": {"cell_angstrom": [10.5, 10.5, 30.0], "elements": "Si O Si O O O O Si Si Si O Si Si O O O O O Si O O O Si Si O O Si O O Si Si O Si O O O O O Si O O Si O O O O O Si Si O O O O Si Si O O O O O O Si Si O O O O Si O Si O O O Hf Hf O Hf Hf O Hf Hf O O O O O O O O O Hf Hf Hf O O O O O O O Hf Hf Hf Hf O O O O Hf O O O Hf O O Hf O O O O O Hf O O O O O Hf O O O O Hf O Hf Hf Hf Hf O O O O O Hf La O O O O O Pr O Pr Pr O O O La La O La Pr O O", "tags": "11111001000011011001110101010110000100111000010100101100000111001011101122211121121121111122211112121112121211111212221211212212111211111211122111111111111111111111", "positions_angstrom": [[6.394, 6.688, 9.807], [8.351, 8.117, 16.313], [0.488, 3.664, 10.49], [6.356, -0.082, 12.057], [8.558, 9.16, 12.383], [4.228, 0.771, 6.085], [3.615, 0.023, 8.439], [0.568, 6.653, 10.13], [8.544, 1.323, 6.2], [1.654, 8.799, 6.705], [7.317, 7.693, 6.182], [6.32, 3.353, 6.237], [4.979, 2.57, 14.935], [7.324, 3.371, 9.791], [10.498, 6.438, 8.626], [6.582, 5.505, 11.001], [0.128, 5.242, 10.885], [3.289, 8.769, 6.536], [4.272, 9.977, 7.054], [6.899, 8.072, 10.555], [0.445, 8.855, 13.491], [6.06, 2.011, 16.01], [1.027, 1.058, 5.916], [6.397, 2.13, 9.195], [3.034, 5.487, 8.102], [7.128, 0.723, 9.578], [7.544, 6.204, 6.824], [10.428, 7.751, 11.133], [8.376, 9.32, 8.065], [6.424, 1.357, 12.792], [7.162, 3.947, 11.26], [3.107, 3.1, 7.211], [0.102, 6.146, 7.046], [7.594, 2.522, 5.652], [7.888, 10.376, 5.785], [9.017, 0.2, 15.518], [9.104, 5.886, 6.517], [1.35, 9.315, 8.246], [9.787, 8.088, 12.614], [9.64, 10.327, 10.012], [2.178, 6.854, 10.157], [2.081, 4.222, 7.746], [1.308, 1.248, 7.522], [0.946, 4.78, 6.739], [2.177, 1.953, 5.138], [1.308, 3.232, 11.858], [8.712, 1.345, 7.845], [6.981, 8.884, 11.982], [7.343, 9.203, 6.785], [6.665, 4.953, 6.244], [8.075, 4.267, 12.561], [1.139, 9.95, 5.658], [6.22, 8.018, 13.116], [3.459, 5.941, 9.625], [8.544, 0.18, 8.969], [5.803, 9.532, 7.177], [6.145, 2.661, 7.715], [0.892, 7.412, 6.396], [7.179, 6.339, 8.403], [9.749, 2.688, 10.572], [1.405, 3.695, 9.153], [8.981, 1.621, 14.781], [2.012, 0.276, 8.633], [4.918, 3.121, 5.4], [3.708, 4.761, 10.662], [10.025, 1.533, 5.556], [1.9, 0.86, 10.124], [5.631, 5.764, 17.135], [4.928, 1.966, 9.758], [3.613, 2.255, 5.911], [4.809, 6.86, 9.522], [9.13, 6.77, 13.285], [2.515, 9.456, 22.944], [9.521, 7.784, 24.074], [0.782, 5.348, 22.466], [0.744, 6.065, 20.533], [9.53, 2.484, 21.869], [3.687, 8.043, 17.039], [9.53, 4.358, 22.972], [5.867, 7.459, 20.226], [2.39, 1.185, 17.458], [7.772, 6.539, 24.202], [7.777, 6.592, 20.374], [7.834, 0.949, 21.663], [6.019, 1.392, 23.649], [9.153, 9.469, 19.8], [6.365, 9.392, 20.278], [3.998, 8.625, 20.076], [4.286, 6.073, 20.554], [6.056, 1.742, 19.971], [4.262, 0.057, 23.481], [7.763, 0.056, 23.493], [6.018, 7.793, 24.068], [1.031, 8.667, 20.304], [4.256, 3.39, 21.459], [7.915, 1.644, 18.022], [2.548, 6.794, 18.261], [4.273, 8.979, 24.784], [4.147, 1.808, 18.215], [9.522, 1.388, 23.664], [0.524, 0.072, 19.86], [6.002, 2.42, 17.967], [4.468, 0.08, 19.571], [4.282, 5.351, 22.464], [6.071, -0.004, 18.121], [2.52, 1.392, 23.646], [3.49, 2.36, 15.612], [2.51, 6.885, 22.268], [8.879, 6.178, 16.959], [4.239, 0.816, 21.599], [9.644, 1.742, 19.831], [0.482, 0.3, 17.865], [2.525, 2.41, 21.859], [6.032, 4.365, 22.961], [4.283, 6.052, 16.273], [0.76, 0.054, 23.492], [6.012, 6.884, 22.262], [4.271, 6.537, 24.205], [9.136, 4.483, 18.104], [0.767, 8.974, 24.793], [10.308, 1.904, 13.86], [7.667, 0.342, 19.665], [7.761, 8.977, 24.793], [1.798, 0.36, 15.571], [2.531, 4.362, 22.963], [0.772, 6.533, 24.211], [7.78, 3.514, 21.402], [7.786, 5.349, 22.464], [0.809, 3.417, 21.434], [2.439, 0.934, 12.984], [1.194, 2.886, 17.307], [6.02, 9.457, 22.932], [1.789, 2.057, 14.42], [2.153, 7.947, 15.783], [9.663, 2.675, 17.816], [9.703, 7.472, 20.176], [6.031, 2.491, 21.901], [2.517, 7.788, 24.073], [2.352, 1.022, 19.708], [9.971, 7.25, 18.228], [0.718, 0.924, 21.714], [9.524, 6.881, 22.266], [9.515, 9.452, 22.947], [2.512, 7.224, 20.196], [6.791, 9.801, 16.008], [5.091, 1.374, 13.753], [6.961, 5.773, 16.167], [10.306, 5.83, 15.715], [3.284, 9.836, 17.881], [5.648, 7.114, 18.123], [10.516, 9.025, 16.218], [5.264, 4.004, 14.311], [0.157, 0.814, 11.63], [2.906, 9.347, 14.012], [6.216, 2.719, 11.929], [7.752, 1.491, 13.702], [5.652, 4.377, 17.951], [3.552, 2.564, 11.218], [1.946, 5.127, 16.549], [1.673, 4.068, 14.522], [10.264, 4.686, 13.387], [6.669, 5.856, 13.742], [4.66, 8.976, 15.517], [9.049, 2.844, 15.827]]}, "notes_on_the_results": {"known_limit": "Where our DFT code holds a lanthanide's 4f shell in the core, it uses pslibrary's PAW files with an added f projector. That projector was set by agreement with VASP, so a repeat in VASP isn't wholly independent. "}, "run_times": ["melt and quench of 2 cells with the learned potential PET-MAD, 64 runs (164 atoms): 2,612 to 6,873 s each on 4 vCPUs (AMD EPYC, Intel Xeon).", "r²SCAN relaxation in our DFT code, 126 runs (164 atoms): 172 to 1,145 s each on 16 vCPUs (AMD EPYC, Intel Xeon).", "HSE06 single point in our DFT code, 4 runs (164 atoms): 485 to 807 s each on 16 vCPUs (AMD EPYC, Intel Xeon)."]}